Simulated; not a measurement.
{"formula": "Ca2TaN3", "space_group": "Cmc2_1", "property": "surface energy and band edges", "of": {"face": "(1 1 0)", "termination": "N, with CaTaN at 0.23 Å beneath it as cut"}, "method": {"name": "r²SCAN on a slab, with HSE06 for the band edges that are marked so", "program": "dft", "known_error": "In our tests on ten faces, ionisation energies were on average 0.4 eV off in HSE06 and 0.8 in r²SCAN, and up to 1.1 and 1.7 too low (MgO), and seven faces' affinities 0.3 and 0.4 eV off on average, and up to 0.9 and 1.2; the surface energy is untested."}, "notes": ["The band edges are the crystal's own, and leave out the face's states in the gap.", "The cut breaks 5.9 Ca–N (2.39 Å) and 5.9 Ta–N (2.00 Å) bonds per nm², for the two new faces together.", "The slab is bare and stoichiometric. A learned potential (PET-OMat) chose its cut and starting positions, from which r²SCAN relaxed it, with its middle held. A reconstruction may have been missed.", "The remaining notes are on the crystal's structure and ground state.", "The gap in r²SCAN is typically 20 to 30% too narrow, by our tests.", "With spin–orbit coupling a gap in r²SCAN is usually too narrow, so it needn't be nearer the real one than the gap without."], "structure": {"cell": {"a": 11.342, "b": 6.695, "c": 5.122}, "sites": [["Ca", "8b", 0.1648, 0.1637, 0], ["Ta", "4a", 0, 0.3408, 0.467], ["N", "4a", 0, 0.3747, 0.0877], ["N", "8b", 0.1428, 0.1914, 0.5249]], "relaxed_in": "r²SCAN", "starting_structure": "a calculated one from the Alexandria database", "slab": {"atoms": 36, "thickness_A": 17.3, "surface_cell": {"a": 5.12, "b": 6.59, "gamma": 90.0}}}, "values": {"surface_energy_J_per_m2": 1.84, "ionisation_energy_eV": 4.07, "electron_affinity_eV": 0.69, "ionisation_energy_hse06_eV": 4.5, "electron_affinity_hse06_eV": 0.47, "gap_at_face_eV": 1.49, "filled_surface_states_above_valence_top_eV": 0.22, "empty_surface_states_below_conduction_bottom_eV": 1.66, "tensile_surface_stress_averaged_over_directions_N_per_m": 1.6, "outer_atoms_move_out_from_slab_middle_A": {"N": -0.02}}, "ground_state": {"method": "r²SCAN", "program": "dft", "energy_above_hull_meV_per_atom": 0, "magnetic_order": "none"}, "notes_on_the_results": {"notes": ["The values leave out spin–orbit coupling, which takes the crystal's gap from 3.38 to 3.28 eV, and can move both band edges."]}, "run_times": {"this_property": ["The learned potential PET-OMat, first guess at the structure, which DFT may not use (12 atoms): 8 s on 4 vCPUs (Intel Xeon).", "The learned potential PET-OMat, screening and relaxations of candidate slabs, 4 runs (at most 128 atoms): from 55 s (1 face) to 7.5 min (13 faces) on 16 vCPUs, summing to 13 min.", "r²SCAN relaxation in a fixed cell, 6 runs (cell with vacuum): from 28 s (24 atoms, 12 k-points, 5 steps) to 2.4 min (48 atoms, 8 k-points, 5 steps) on 16 vCPUs, summing to 7.9 min.", "r²SCAN single point, 11 runs: from 8 s (12 atoms, 80 k-points) to 3.0 min (48 atoms, 8 k-points, cell with vacuum) on 4 vCPUs, summing to 8.8 min.", "r²SCAN single point, 5 runs: from 12 s (12 atoms, 1,053 k-points) to 89 s (36 atoms, 81 k-points, cell with vacuum) on 16 vCPUs, summing to 3.6 min.", "r²SCAN single point with band energies, 3 runs (cell with vacuum): from 67 s (36 atoms, 12 k-points, bands at 22 k-points) to 7.0 min (72 atoms, 8 k-points, bands at 18 k-points) on 16 vCPUs, summing to 9.3 min.", "r²SCAN single point with band energies, 2 runs (12 atoms, 36 k-points, bands at 1 k-point): 13 s each on 4 vCPUs (Intel Xeon).", "HSE06 single point with band energies (12 atoms, 36 k-points, bands at 4 k-points): 31 s on 16 vCPUs (AMD EPYC).", "HSE06 single point, 3 runs (6 k-points, cell with vacuum): from 90 s (24 atoms) to 6.4 min (48 atoms) on 16 vCPUs, summing to 11 min.", "Together these used 13 vCPU-hours.", "These runs were for 4 cuts of its faces together."]}}